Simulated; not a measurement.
{"formula": "Ag2CdSnSe2S2", "space_group": "C2", "property": "lattice thermal conductivity", "of": {"temperature_K": 300}, "method": {"name": "the phonons' Boltzmann equation with three-phonon, four-phonon and isotope scattering, and wave-like tunnelling between branches, on forces from r²SCAN+rVV10", "program": "The DFT code, phono3py 4.13 and FourPhonon 1.3, with our own scripts for the force constants", "known_error": "In our tests near 300 K, some in PBEsol, crystals that were too anharmonic for this method or had imaginary modes came out at 0.3 to 4 times the measured value."}, "notes": ["Se and S are ordered here on sites with like surroundings, over which a real sample may mix them at random. The conductivity is the ordered model's. Scattering by disorder is left out, so the disordered alloy's may be several times lower, above all where it mixes unlike masses.", "Wavevectors q are in the reciprocal axes of the conventional cell.", "The values leave out spin–orbit coupling.", "The remaining notes are on the crystal's structure and ground state.", "r²SCAN+rVV10 puts Cu's and Ag's filled d levels too high, so such a compound's gap is typically 0.6 to 1.1 eV too narrow, and can close."], "caution": "Some of these results are doubtful; see the notes after them.", "values": {"conductivity_W_per_m_K": null}, "structure": {"cell": {"a": 13.42, "b": 5.813, "c": 5.84, "beta": 115.35}, "sites": [["Ag", "4c", 0.2498, 0, 0.2867], ["Cd", "2a", 0, 0.5089, 0], ["Sn", "2b", 0, 0.0143, 0.5], ["Se", "4c", 0.1295, 0.7674, 0.867], ["S", "4c", 0.1168, 0.2491, 0.372]], "relaxed_in": "r²SCAN+rVV10", "starting_structure": "a calculated one from the Open Quantum Materials Database"}, "ground_state": {"method": "r²SCAN+rVV10", "program": "dft", "energy_above_hull_meV_per_atom": 20, "magnetic_order": "none"}, "notes_on_the_results": {"notes": ["The conductivity isn't settled, since at 300 K the calculated widths of its phonons are on average 10.8% of their frequencies, and we trust this perturbation theory only up to 8%. Without four-phonon scattering, whose calculated rates are unsure once they are so high, the mean width would be 5.8%. The fitted force constants give no imaginary phonon.", "The solution itself came to 0.39 W/(m K), as a mean over directions. That and the figures below may be far off, and count as no values. In our tests, crystals that were too anharmonic mostly came out at 0.4 to 0.9 times their measured conductivities, but CuI at 4 times. The force constants were fitted to the forces in 178 randomly displaced supercells, with Born charges found by perturbation theory with r²SCAN.", "By direction, the solution came to 0.34 W/(m K) along a, 0.40 along b and 0.43 along c, and its principal values are 0.33, 0.40 and 0.43. The lowest lies 2° from the normal to b and c.", "The heat capacity is 1.52 MJ/(m³ K). In displacements as large as classical thermal motion's, the cubic forces are 24% of the harmonic ones. The strongest bonds set that figure, which says little of a loosely held atom. Over all the modes, most of which carry little heat, the phonons' widths are on average 10.8% of their frequencies, and would be 5.8% without four-phonon scattering. Four-phonon collisions make 40% of the scattering of those that carry the heat.", "Half of the heat is carried by phonons below 41 cm⁻¹, and nine tenths below 91, in a spectrum that reaches 347 and whose widest gap runs from 273 to 321. Half is carried by free paths of over 2.5 nm, in modes that hold 1.7% of the heat capacity. Half is carried by phonons that are faster than 1.4 km/s, and half by those that live longer than 1.5 ps. These medians follow whichever modes still carry the heat, so more scattering can raise them.", "By frequency, in steps of 20 cm⁻¹ from zero, the shares of the heat are 32, 17, 15, 16, 12 and 3%, with 5% above 120. By branch, counted from the lowest at each wavevector, the first 6 carry 15, 20, 9, 3, 5 and 4%, and the other 18 together 44%.", "These are the 8 modes with the largest shares of the heat on this mesh of 1,430 wavevectors, each with its number of equivalent wavevectors, its frequency, speed and lifetime, and their joint share: branch 1 at q = (1/5, 0, −1/11), ×2, 8 cm⁻¹, 1.6 km/s, 40 ps, 2.2%; branch 1 at q = (0, 0, 1/11), ×2, 8 cm⁻¹, 1.6 km/s, 32 ps, 2.0%; branch 3 at q = (0, 1/13, 0), ×2, 15 cm⁻¹, 3.2 km/s, 10 ps, 1.9%; branch 2 at q = (0, 1/13, 0), ×2, 9 cm⁻¹, 1.8 km/s, 32 ps, 1.8%; branch 1 at q = (0, 1/13, 1/11), ×4, 7 cm⁻¹, 1.2 km/s, 36 ps, 1.8%; branch 2 at q = (1/5, 1/13, −1/11), ×4, 11 cm⁻¹, 2.0 km/s, 12 ps, 1.8%; branch 1 at q = (1/5, 1/13, −1/11), ×4, 8 cm⁻¹, 1.3 km/s, 27 ps, 1.7%; branch 2 at q = (0, 1/13, 1/11), ×4, 12 cm⁻¹, 2.1 km/s, 9.7 ps, 1.6%. The modes nearest Γ also stand for the longer waves that the mesh misses, so their shares, and those of the lowest frequencies, depend on the mesh. The four-phonon rates are sampled at random, so the lifetime and share of a mode that is scattered mostly that way can be far off.", "It would be 55% higher without four-phonon scattering, the same with one isotope of each element, and the same by relaxation times, which treat every collision as resisting the flow. Tunnelling between modes gives 38% of it, or 0.15 W/(m K), which is left out of the shares of the heat above. Our own correction for the longest sound waves, which phono3py's mesh samples poorly, gives 6% of the conductivity. In grains of 100 nm, whose walls scatter every phonon, it is 0.36 W/(m K), or 92% as much. That includes 0.15 W/(m K) of tunnelling, which was calculated again with the walls' scattering added to the modes' widths. Of the heat in those grains, tunnelling aside, half is carried below 47 cm⁻¹ and nine tenths below 93, and the lowest three branches carry 39%. With tunnelling, the conductivity within such a grain is 0.32 W/(m K) along a, 0.38 along b and 0.40 along c. Tunnelling isn't calculated again for the mean values without four-phonon scattering and with one isotope of each element, but is held at 0.15 W/(m K).", "By the fitted force constants, the lowest optical mode at Γ is 26 cm⁻¹, with 51% of its kinetic energy on Ag, 22% on Cd and 17% on Se; and the lowest mode of the waves that double the cell, at the zone-boundary point q = (1, 0, 0), is 12 cm⁻¹, with 77% of its kinetic energy on Ag and 16% on Se. Under 40 cm⁻¹ the fit can be off by tens of cm⁻¹, and can hide a weak instability. A mode can be low because its atoms are heavy, so these shares needn't show which atom is held most loosely.", "At 300 K its phonons are strongly damped. Heat then also shifts their frequencies, which is left out, and can change the value by a third or more.", "In its harmonic spectrum, by frozen waves, a mode at Γ or on the zone's boundary is too soft, beside the calculation's noise, to be sure of its frequency or that it's real."]}, "run_times": {"this_property": ["Drawing of randomly displaced supercells: 2 s on 4 vCPUs (Intel Xeon).", "r²SCAN+rVV10 single point, 182 runs: from 15 s (32 atoms, 18 k-points) to 79 s (40 atoms, 60 k-points) on 16 vCPUs, summing to 1.7 h.", "r²SCAN DFPT permittivity and Born charges with their ground state (8 atoms, 200 k-points, further k-points of its own for the field's response): 8 s on one H100 GPU.", "phono3py and FourPhonon, phonon Boltzmann transport with three-phonon scattering and randomly sampled four-phonon processes, after a fit of force constants to given forces (8 atoms, 1,430 three-phonon q-points): 7.0 min on 16 vCPUs (Intel Xeon).", "Together these used 29 vCPU-hours and 8 s of an H100."]}}